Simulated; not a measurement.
{"material": "amorphous SiO₂/largely crystalline HfO₂ with an oxide layer of 75% Ba and 25% La", "family": "dipole layers between amorphous silica and largely crystalline hafnia", "design": {"dopant": "Ba", "codopant": "La", "share": 25}, "added_cations_1e14_per_cm2": {"Ba": 5.44, "La": 1.81}, "method": "Learned potentials made this structure. NEP89 quenched the two films, and PET-MAD relaxed them, and then, with every mass set to 25 u, melted the middle of the stack at 5000 K, held it at 3200 K for 4.5 ps, cooled it to 1400 K in 9 ps and then to 100 K, and relaxed it. r²SCAN at 500 eV (PAW, Γ point, dipole correction) then relaxed it for up to 12 steps, towards 0.12 eV/Å. Atoms tagged 0 stayed where the potentials put them, and those tagged 2 moved as one body. The undoped stacks' and crystalline oxides' values were calculated beforehand in the DFT code, with the same PAW files. A threshold shift is the vacuum step of a blank, which is the same stack with a layer of HfO₂, less this stack's.", "check_against_measurements": "This method missed its check: for six elements, differences between mean shifts were 0.32 V off, where 0.25 was allowed and predicting no change gives 0.44. That supports a large change's direction, and not its size. The other quantities are unchecked. No measured shift was compared for Ba.", "limits": "There is no silicon channel, gate metal or fixed charge, and the layer was put at the interface by hand. The potentials have no explicit long-range electrostatics. PET-MAD's energies favour large dipoles more than r²SCAN's do, so it probably exaggerates differences between layers. The slab's free faces can set its gap. The melt's height is fixed by an assumed volume for each oxide, which the added thickness mostly repeats.", "note": "This is one small glass. Its step scatters from glass to glass by 0.6 to 1.2 V, depending on the layer, so only the mean of many is a prediction. A state's shares are as the DFT code divides it among the atoms, and another division would give other shares.", "zero_of_the_shifts": "The blank only adds HfO₂ to HfO₂, which should shift nothing, yet its vacuum step lies 0.26 ± 0.05 V from that of the stack with no layer, for an unknown cause. So the zero of these shifts is unsure by about that much, and those from the blank were mostly more negative than the measured ones.", "threshold_shift_of_all_cells_V": {"mean": -1.266, "standard_error": 0.076, "cells": 128, "mean_from_the_stack_with_no_layer": -1.001}, "r2SCAN": {"vacuum_step_hafnia_less_silica_eV": -0.604, "slab_gap_eV": 4.026, "highest_filled_state_shares": {"O": 0.94, "Si": 0.0, "Hf": 0.04, "Ba": 0.0, "La": 0.01}, "lowest_empty_state_shares": {"O": 0.4, "Si": 0.0, "Hf": 0.6, "Ba": 0.0, "La": 0.0}, "threshold_shift_V": -0.169, "largest_force_left_eV_per_angstrom": 0.084, "dopants": {"Ba": {"effective_coordination_number": 5.35, "oxygen_bond_angstrom": 2.699, "share_of_its_oxygens_on_Si": 0.54, "share_of_its_oxygens_on_Hf": 0.54}, "La": {"effective_coordination_number": 5.29, "oxygen_bond_angstrom": 2.417, "share_of_its_oxygens_on_Si": 0.18, "share_of_its_oxygens_on_Hf": 0.73}}, "Si_O_Si_bridges": 43, "oxygens_on_one_Si": 10, "O_O_bonds": 0}, "structure_from_the_learned_potentials": {"cell_angstrom": [10.5, 10.5, 30.0], "elements": "O O O O O O Si O O O O Si O Si O O O O O O Si Si O O O Si O O Si Si O O Si O O O Si Si O O O Si O Si O Si O O O O O Si Si Si O O Si Si O Si O Si O Si O O O Si O O O Si O O O Hf O O O Hf Hf Hf O O O Hf Hf O O O O O O O O O O O Hf O O Hf O Hf O Hf O O Hf Hf O O Hf O O Hf Hf Hf O O O O O Hf Hf Hf O O O O O O Hf O O O Hf Hf O O Hf Hf O O O O O Ba O O Ba O La O O Ba Ba La O Ba Ba", "tags": "10001101011011010100010001101011110100110100101110011000110110110010001012112222121121221212222111111221211221212112211222212111121221121112221211111111111111111", "positions_angstrom": [[9.009, 6.983, 12.299], [0.661, 9.747, 8.42], [6.392, 0.08, 6.156], [7.056, 6.276, 8.045], [9.808, 2.141, 12.082], [6.757, 4.368, 10.078], [3.548, 4.322, 8.667], [1.01, 0.382, 12.913], [1.014, 5.761, 5.797], [9.982, 8.044, 10.153], [5.673, 8.235, 13.369], [2.032, 4.522, 6.096], [3.785, 7.423, 11.659], [5.948, 8.67, 9.818], [0.21, 8.219, 6.302], [8.672, 2.009, 9.677], [8.786, 9.761, 7.145], [3.686, 5.341, 9.915], [6.623, 9.384, 8.57], [3.448, 2.837, 9.314], [7.683, 5.137, 8.976], [4.662, 8.751, 12.301], [4.848, 4.446, 7.698], [6.923, 8.059, 6.22], [3.56, 4.6, 5.444], [0.516, 6.813, 9.714], [5.874, 4.401, 12.675], [0.083, 6.417, 8.209], [1.544, 10.293, 9.682], [8.781, 2.547, 8.17], [7.15, 7.928, 10.622], [2.071, 7.265, 9.568], [1.884, 9.507, 12.605], [3.489, 9.782, 12.87], [0.452, 0.403, 6.042], [1.904, 2.704, 12.416], [10.4, 6.648, 6.599], [6.131, 1.59, 6.723], [1.704, 9.338, 10.985], [4.765, 7.671, 9.28], [1.228, 3.154, 5.647], [9.855, 5.492, 12.246], [7.602, 1.926, 7.282], [0.953, 1.858, 6.608], [8.66, 5.969, 9.94], [5.069, 4.354, 6.091], [0.432, 5.723, 10.973], [5.252, 9.553, 10.988], [7.174, 2.339, 11.767], [2.431, 1.623, 7.218], [10.278, 2.245, 7.662], [0.852, 1.674, 11.835], [8.497, 1.512, 11.22], [3.51, 1.493, 8.41], [5.62, 2.829, 5.771], [5.017, 1.381, 7.876], [8.413, 7.996, 16.915], [7.036, 3.979, 11.673], [8.871, 6.285, 6.112], [3.566, 6.947, 10.1], [0.931, 1.17, 10.295], [7.275, 6.494, 6.454], [8.525, 4.533, 12.14], [8.625, 7.371, 10.73], [2.263, 4.556, 7.708], [8.531, 4.134, 8.038], [8.41, 10.476, 11.507], [10.399, 9.663, 6.975], [6.222, 5.468, 5.699], [3.064, 0.186, 9.219], [9.014, 6.566, 16.341], [7.186, 9.444, 7.034], [9.265, 2.995, 18.865], [3.939, 10.37, 24.543], [9.094, 8.236, 18.398], [9.047, 7.541, 20.288], [9.175, 2.723, 22.542], [7.435, 7.93, 24.498], [7.441, 10.373, 24.546], [5.686, 3.971, 24.126], [5.706, 2.508, 20.308], [7.438, 1.312, 23.021], [0.008, 4.035, 16.733], [7.212, 1.33, 20.916], [3.937, 2.677, 24.493], [8.773, 4.831, 17.32], [3.941, 6.557, 23.02], [9.188, 0.193, 22.732], [2.431, 3.532, 18.525], [3.936, 5.12, 24.551], [5.664, 7.666, 19.443], [2.181, 2.717, 22.54], [0.442, 5.117, 24.556], [9.183, 7.971, 22.54], [5.69, 0.194, 22.728], [6.997, 4.064, 20.344], [4.822, 1.628, 15.756], [4.327, 4.089, 20.589], [2.392, 3.497, 20.55], [5.268, 5.469, 18.346], [1.105, 1.768, 20.146], [5.691, 9.222, 24.118], [5.684, 2.72, 22.538], [4.815, 7.382, 17.449], [7.436, 5.122, 24.555], [9.098, 4.102, 20.522], [0.591, 1.357, 16.696], [0.432, 2.675, 24.496], [9.185, 3.972, 24.13], [5.875, 9.261, 20.516], [5.69, 5.441, 22.736], [5.373, 2.276, 18.382], [7.438, 6.56, 23.026], [7.189, 4.292, 16.397], [6.804, 7.793, 16.855], [2.192, 9.219, 24.118], [0.442, 6.554, 23.023], [4.719, 0.477, 17.334], [5.945, 10.282, 18.826], [2.197, 7.966, 22.534], [7.431, 2.679, 24.498], [3.945, 7.928, 24.491], [9.19, 5.445, 22.743], [2.32, 7.712, 20.259], [3.938, 1.308, 23.018], [0.692, 2.662, 18.098], [0.442, 6.984, 20.879], [3.719, 9.292, 20.617], [7.862, 9.156, 20.587], [0.447, 7.925, 24.49], [7.473, 6.486, 21.001], [2.19, 5.439, 22.733], [9.189, 9.224, 24.123], [2.804, 3.728, 14.979], [1.162, 9.342, 19.655], [0.44, 10.366, 24.549], [5.61, 5.725, 20.239], [2.487, 0.272, 19.994], [4.191, 9.164, 16.681], [2.186, 0.191, 22.73], [0.437, 1.307, 23.023], [2.188, 3.971, 24.126], [2.89, 7.382, 18.4], [5.691, 7.97, 22.534], [0.572, 4.286, 20.698], [9.032, 5.634, 19.209], [3.847, 1.576, 20.901], [2.764, 6.112, 13.867], [8.967, 9.258, 16.081], [1.3, 8.384, 13.558], [4.43, 2.144, 13.28], [3.839, 6.533, 20.978], [4.565, 3.877, 16.806], [0.185, 5.124, 13.548], [4.462, 6.19, 15.87], [6.78, 6.176, 14.497], [1.406, 9.211, 16.905], [0.797, 3.038, 14.677], [2.9, 0.638, 18.137], [9.175, 9.373, 13.58], [8.496, 0.362, 18.779]]}, "structure_after_r2SCAN": {"cell_angstrom": [10.5, 10.5, 30.0], "elements": "O O O O O O Si O O O O Si O Si O O O O O O Si Si O O O Si O O Si Si O O Si O O O Si Si O O O Si O Si O Si O O O O O Si Si Si O O Si Si O Si O Si O Si O O O Si O O O Si O O O Hf O O O Hf Hf Hf O O O Hf Hf O O O O O O O O O O O Hf O O Hf O Hf O Hf O O Hf Hf O O Hf O O Hf Hf Hf O O O O O Hf Hf Hf O O O O O O Hf O O O Hf Hf O O Hf Hf O O O O O Ba O O Ba O La O O Ba Ba La O Ba Ba", "tags": "10001101011011010100010001101011110100110100101110011000110110110010001012112222121121221212222111111221211221212112211222212111121221121112221211111111111111111", "positions_angstrom": [[8.903, 7.021, 12.256], [0.661, 9.747, 8.42], [6.392, 0.08, 6.156], [7.056, 6.276, 8.045], [9.678, 2.024, 12.072], [6.726, 4.369, 10.038], [3.548, 4.322, 8.667], [1.091, 0.559, 12.874], [1.014, 5.761, 5.797], [9.909, 8.078, 10.107], [5.748, 8.448, 13.281], [2.032, 4.522, 6.096], [3.81, 7.466, 11.637], [5.889, 8.678, 9.781], [0.21, 8.219, 6.302], [8.651, 2.027, 9.666], [8.786, 9.761, 7.145], [3.666, 5.363, 9.899], [6.623, 9.384, 8.57], [3.448, 2.837, 9.314], [7.683, 5.137, 8.976], [4.651, 8.839, 12.249], [4.848, 4.446, 7.698], [6.923, 8.059, 6.22], [3.56, 4.6, 5.444], [0.474, 6.853, 9.719], [5.816, 4.442, 12.599], [0.083, 6.417, 8.209], [1.527, 10.322, 9.673], [8.781, 2.547, 8.17], [7.046, 7.867, 10.578], [2.035, 7.296, 9.596], [1.839, 9.618, 12.6], [3.453, 9.826, 12.82], [0.452, 0.403, 6.042], [1.693, 2.948, 12.217], [10.4, 6.648, 6.599], [6.131, 1.59, 6.723], [1.627, 9.385, 10.991], [4.701, 7.701, 9.216], [1.228, 3.154, 5.647], [9.756, 5.547, 12.22], [7.602, 1.926, 7.282], [0.953, 1.858, 6.608], [8.653, 5.978, 9.927], [5.069, 4.354, 6.091], [0.389, 5.794, 10.998], [5.19, 9.61, 10.899], [7.084, 2.342, 11.715], [2.431, 1.623, 7.218], [10.278, 2.245, 7.662], [0.761, 1.77, 11.744], [8.373, 1.475, 11.166], [3.51, 1.493, 8.41], [5.62, 2.829, 5.771], [5.017, 1.381, 7.876], [8.167, 8.212, 16.714], [6.987, 3.982, 11.633], [8.871, 6.285, 6.112], [3.543, 6.972, 10.087], [0.893, 1.211, 10.229], [7.275, 6.494, 6.454], [8.485, 4.52, 12.079], [8.552, 7.399, 10.684], [2.263, 4.556, 7.708], [8.531, 4.134, 8.038], [8.222, 10.431, 11.353], [10.399, 9.663, 6.975], [6.222, 5.468, 5.699], [3.064, 0.186, 9.219], [8.823, 6.812, 16.117], [7.186, 9.444, 7.034], [9.041, 3.224, 18.624], [3.674, 10.626, 24.291], [8.868, 8.46, 18.176], [8.789, 7.774, 20.059], [8.91, 2.979, 22.29], [7.17, 8.185, 24.246], [7.176, 10.628, 24.294], [5.422, 4.226, 23.874], [5.457, 2.758, 20.078], [7.173, 1.568, 22.769], [-0.136, 4.242, 16.538], [6.974, 1.598, 20.662], [3.672, 2.933, 24.241], [8.643, 5.061, 17.129], [3.676, 6.813, 22.768], [8.923, 0.449, 22.48], [2.202, 3.732, 18.311], [3.671, 5.376, 24.299], [5.387, 7.885, 19.192], [1.916, 2.972, 22.288], [0.177, 5.372, 24.303], [8.918, 8.226, 22.288], [5.425, 0.45, 22.476], [6.744, 4.32, 20.1], [4.715, 1.766, 15.522], [4.077, 4.339, 20.378], [2.154, 3.755, 20.322], [4.973, 5.671, 18.122], [0.838, 1.99, 19.924], [5.426, 9.478, 23.866], [5.419, 2.976, 22.286], [4.573, 7.568, 17.21], [7.172, 5.377, 24.303], [8.846, 4.282, 20.302], [0.346, 1.549, 16.483], [0.167, 2.93, 24.244], [8.92, 4.227, 23.878], [5.62, 9.467, 20.272], [5.425, 5.697, 22.484], [5.121, 2.453, 18.162], [7.173, 6.816, 22.774], [7.064, 4.471, 16.244], [6.57, 7.943, 16.673], [1.927, 9.475, 23.866], [0.177, 6.81, 22.771], [4.488, 0.643, 17.099], [5.713, 10.467, 18.568], [1.932, 8.222, 22.282], [7.166, 2.934, 24.246], [3.68, 8.183, 24.239], [8.925, 5.7, 22.491], [2.062, 7.948, 20.004], [3.673, 1.564, 22.766], [0.475, 2.845, 17.905], [0.191, 7.227, 20.634], [3.461, 9.53, 20.366], [7.6, 9.402, 20.326], [0.182, 8.181, 24.238], [7.188, 6.764, 20.757], [1.925, 5.694, 22.481], [8.924, 9.479, 23.871], [2.68, 3.812, 14.798], [0.921, 9.577, 19.388], [0.175, 10.622, 24.297], [5.351, 5.961, 20.006], [2.236, 0.508, 19.748], [3.928, 9.344, 16.436], [1.921, 0.446, 22.477], [0.172, 1.562, 22.771], [1.923, 4.226, 23.874], [2.616, 7.586, 18.138], [5.426, 8.225, 22.282], [0.313, 4.518, 20.466], [8.776, 5.858, 19.012], [3.585, 1.83, 20.65], [2.536, 6.21, 13.766], [8.638, 9.521, 15.903], [1.187, 8.554, 13.574], [4.25, 2.275, 13.096], [3.568, 6.777, 20.73], [4.435, 4.043, 16.567], [0.034, 5.24, 13.56], [4.29, 6.364, 15.621], [6.645, 6.306, 14.339], [1.191, 9.361, 16.687], [0.642, 3.114, 14.551], [2.661, 0.85, 17.887], [9.033, 9.461, 13.477], [8.213, 0.591, 18.473]]}, "run_times": ["melt and quench of 2 cells with the learned potential PET-MAD, 64 runs (161 atoms): 2,527 to 5,559 s each on 4 vCPUs (AMD EPYC, Intel Xeon).", "r²SCAN relaxation, 128 runs (161 atoms): 138 to 1,475 s each on 16 vCPUs (AMD EPYC, Intel Xeon).", "HSE06 single point, 4 runs (161 atoms): 414 to 770 s each on 16 vCPUs (AMD EPYC, Intel Xeon)."]}